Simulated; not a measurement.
{"formula": "ScInS2", "space_group": "R3m", "property": "refractive index and optical absorption", "method": {"name": "r²SCAN by independent particles, moved to HSE06's gap, without excitons, local fields, phonons or spin–orbit coupling", "program": "dft", "known_error": "In our tests on 54 crystals with direct gaps over 1.2 eV, it missed the refractive index measured below the gap by 3% on average, while Abbe numbers were about a quarter too high, and absorption near the edge was often only half the measured."}, "notes": ["Coordinates of k are in the reciprocal axes of the conventional cell."], "caution": "The crystal's structure or ground state is in some doubt; see the notes after the results.", "values": {"refractive_index_at_long_wavelengths": 3.04, "electronic_permittivity": 9.25, "refractive_index_at_589_nm": 3.76, "refractive_index_at_589_nm_by_polarisation": {"across c": 3.73, "along c": 3.8}, "birefringence_at_long_wavelengths": 0.087, "birefringence_at_589_nm": 0.063, "abbe_number": null, "onset_of_direct_absorption_at_1_per_μm_eV": 2.22, "onset_above_band_gap_eV": 1.34, "onset_of_direct_absorption_at_10_per_μm_eV": 2.28, "direct_absorption_at_589_nm_per_μm": 0, "efficiency_of_an_ideal_solar_cell_0.5_μm_thick_by_direct_absorption_percent": 5.2}, "structure": {"cell": {"a": 3.733, "c": 22.583}, "sites": [["Sc", "3a", 0, 0, 0], ["In", "3a", 0, 0, 0.1703], ["S", "3a", 0, 0, 0.396], ["S", "3a", 0, 0, 0.6016]], "relaxed_in": "r²SCAN", "starting_structure": "a calculated one from the Alexandria database"}, "ground_state": {"method": "r²SCAN", "program": "dft", "energy_above_hull_meV_per_atom": 57, "magnetic_order": "none"}, "notes_on_the_results": {"notes": ["Every transition is moved up by 0.47 eV, which makes the least direct gap 2.22 eV, as in HSE06. The band gap in HSE06 is 0.89 eV, and without phonons nothing is absorbed between the two.", "The transition across r²SCAN's least direct gap, at the zone-boundary point k = (0, 0, 1.5), is weak: its Kane energy 2|p|²/m is 0.18 eV, as a mean over polarisations (0.27 across c and 0.00 along c). That is summed over the 2 transitions within about 0.03 eV of the lowest. The first transition at that point whose mean Kane energy is 1 eV or more lies 0.41 eV higher. But absorption is strong just above that gap, so the transition across the least direct gap doesn't describe the edge.", "The polarisations' onsets lie close together: their spread, from where one reaches 1 per μm to where all do, is 0.01 eV.", "Up to 9 eV, the mean ε₂, smoothed, has peaks of 11 at 2.8 eV, 14 at 4.3 eV and 13 at 5.3 eV.", "The mean index rises by 0.4678 from 656 to 486 nm, for an Abbe number of 5.9, which doesn't count, since the crystal absorbs at or near those wavelengths.", "Sunlight (AM1.5G) offers 52.1 mA/cm² above the band gap of 0.89 eV, of which a film 500 nm thick on a mirror, with no reflection at its front, absorbs 10.2 by direct transitions. With only the radiative loss of a perfect absorber with that gap, a film's efficiency would be 5.2%. With so indirect a gap a real film also absorbs with a phonon's help, as silicon does, and could be far more efficient.", "The onsets share the error of HSE06's gap. In our tests on 27 semiconductors to which it gave under 1 eV, HSE06 missed the measured gap by 0.2 eV on average.", "The remaining notes are on the crystal's structure and ground state.", "Another structure of this formula, one built by analogy with a form of TlScS₂, in space group P6_3/mmc, lies 15 meV per atom below the crystal.", "At its size, the gap in r²SCAN is typically 20 to 40% too narrow, by our tests, and can be under half the real one."]}, "run_times": {"this_property": ["HSE06 single point with band energies (4 atoms, 196 k-points, bands at 1 k-point): 17 s on 16 vCPUs (AMD EPYC).", "r²SCAN single point with independent-particle optics, 2 runs (4 atoms, 432 k-points): 9 s (1 k-point for the optics, 13 empty bands) and 2.6 min (23 empty bands) on 4 vCPUs (AMD EPYC).", "Together these used 16 vCPU-minutes."]}}